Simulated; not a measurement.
{"formula": "BiInTeS2", "space_group": "P2_1/m", "property": "point defect", "of": {"defect": "Bi on In's site"}, "method": {"name": "r²SCAN+rVV10 supercell at one k-point, searched from several starting structures in PBEsol, corrected for its size, and set against HSE06's band edges", "program": "VASP 6.6.1, with our DFT code for the band edges and the permittivity, and pydefect 0.10.1 for the correction"}, "notes": ["Charges from +2 to 0 were calculated, in a supercell of 50 atoms whose images lie 11.0 Å apart. There, at one mean-value k-point, away from Γ, VASP relaxed eleven defect structures with PBEsol, and then, with r²SCAN+rVV10, the best at each charge that the defect held. A relaxation stops, often at its first step in the second functional, once it is predicted to gain under 4 meV more in the first or 8 meV in the second, and that gain is counted. One that runs out of steps may have up to 50 meV left. The size correction (after Kumagai and Oba) uses a static permittivity of 20 to 109 by axis.", "Only the nearest neighbours are listed, so longer bonds may be left out.", "The remaining notes are on the crystal's structure and ground state.", "With spin–orbit coupling a gap in r²SCAN+rVV10 is usually too narrow, so it needn't be nearer the real one than the gap without."], "caution": "Some of these results are doubtful; see the notes after them.", "structure": {"cell": {"a": 6.748, "b": 5.321, "c": 7.947, "beta": 96.66}, "sites": [["Bi", "2e", 0.2416, 0.25, 0.4084], ["In", "2e", 0.1172, 0.25, 0.8619], ["Te", "2e", 0.4946, 0.25, 0.7628], ["S", "2e", 0.9015, 0.25, 0.5711], ["S", "2e", 0.9453, 0.25, 0.1215]], "relaxed_in": "r²SCAN+rVV10", "starting_structure": "a calculated one from the Alexandria database"}, "values": {"host_band_gap_eV": 1.61, "stable_charges": [2, 0], "further_charges_may_be_stable": true, "transition_levels": [{"charges": "+2/0", "above_valence_band_eV": 0.64, "below_conduction_band_eV": 0.97}], "formation_energy_with_fermi_level_at_valence_band_top_eV": {"+2": -0.83, "+1": 0.07, "0": 0.44}, "formation_energy_with_fermi_level_in_mid_gap_eV": 0.44, "growth_for_these_energies": {"favours_the_defect": "most", "chemical_potentials_from_elements_at_0_K_eV": {"Bi": -0.03, "In": -0.78}, "in_equilibrium_with": ["the phases into which the crystal would decompose, in its place", "solid In₂S₃ from the Materials Project", "solid BiInS₃ (structure by analogy)"]}, "opposite_growth": {"chemical_potentials_from_elements_at_0_K_eV": {"Bi": -0.04, "In": -0.77}, "in_equilibrium_with": ["the phases into which the crystal would decompose, in its place", "solid In₂S₃ from the Materials Project", "solid Bi₂Te₂S from the Materials Project", "solid Bi₂Te₃ from the Materials Project"], "adds_to_formation_energy_eV": 0.02}, "capture_of_a_carrier": {"charge_before": 1, "captures": "hole", "zero_phonon_line_eV": 0.9, "relaxation_energy_eV": 0.74, "mean_phonon_energy_meV": 13, "huang_rhys_factor": 55.2, "classical_barrier_to_nonradiative_capture_eV": 0.01, "emission_peak_if_radiative_eV": null, "emission_width_at_300_K_eV": null}}, "ground_state": {"method": "r²SCAN+rVV10", "program": "our DFT code", "energy_above_hull_meV_per_atom": 110, "magnetic_order": "none"}, "notes_on_the_results": {"notes": ["Aligned by the mean electrostatic potential, HSE06's valence-band top lies 0.21 eV below r²SCAN+rVV10's, and its conduction-band bottom 0.12 eV above r²SCAN+rVV10's, whose gap is 1.27 eV with the supercell's settings. These values leave out spin–orbit coupling, which narrows the ground state's gap by 0.12 eV. Unless it is said below, a deep level stays put while those edges move, so its depth changes by that edge's shift.", "The level (+2/0) takes more than one electron at once (negative U), and there the charge +1 lies 0.26 eV higher.", "At a charge of +2, it has 4 S at 2.55 to 2.78 Å and 1 Te at 3.10 Å, where In had 4 S at 2.48 to 2.70 Å and 1 Te at 2.75 Å. At a charge of 0, it has 4 S at 2.72 to 2.76 Å and 1 Te at 3.00 Å, where In had 4 S at 2.48 to 2.70 Å and 1 Te at 2.75 Å.", "These energies put the crystal 110 meV per atom above its competing phases of other formulas, so it is taken as level with them, which narrows the chemical potentials' range or fixes them.", "At a charge of +1 the defect can capture a hole from the valence-band top, which frees 0.90 eV. The atoms then move, by 8.9 amu^½ Å in mass-weighted distance, and give 0.74 eV to phonons, so the emission peaks at 0.16 eV. Of that relaxation, 0.08 eV is the correction for the cell's size, mostly for the ions' polarisation beyond it. The motion and its forces are only those within the cell. By the forces that set off that motion, the phonons' mean energy is 13 meV, and so the Huang–Rhys factor is 55. That makes the band 0.23 eV wide at half its height in the cold, and 0.47 eV at 300 K. The two states' parabolas cross 0.01 eV up, which is the classical barrier to capture without light. Any error in HSE06's gap passes into these energies. This capture is at the level (+2/+1), 0.90 eV above the valence-band top and 0.71 eV below the conduction-band bottom. That isn't among the levels above, since the state at a charge of +1 misses being stable by 0.26 eV where it comes nearest. In that state, with one unpaired electron and 45% of the atoms' spin on one Te and one S, it has 4 S at 2.64 to 2.76 Å and 1 Te at 3.03 Å, where In had 4 S at 2.48 to 2.70 Å and 1 Te at 2.75 Å. Stiff modes rule the phonons' mean energy, so the Huang–Rhys factor is a lower bound. By these energies so much of what the capture frees goes to phonons that it would hardly give light, so its peak and width are only for information. In our tests in GaN, this method's emission peaks were 0.15 to 0.9 eV too low.", "No run was made at a negative charge, since the search stops where PBEsol shows no level of the defect's own for more electrons, so such a state isn't ruled out. Not every starting structure settled in the search for a distortion that traps an electron at a charge of +2, so a lower state at a charge of +1 may have been missed.", "With the Fermi level less than 0.42 eV above the valence-band top its energy is below zero, so it would form until it had pushed the Fermi level back. No growth is in equilibrium with so unstable a crystal. Its own atoms' chemical potentials are on average 0.11 eV higher than those that are used, and one element's may be many times that, which would shift the formation energies, but not the levels.", "The remaining notes are on the crystal's structure and ground state.", "Spin–orbit coupling narrows the gap in r²SCAN+rVV10 little, if at all. In our tests on such compounds of Pb, Bi or Po, that gap was typically 20 to 30% narrower than HSE06's, which may itself be too wide."], "on_the_method": {"known_error": "This sort of defect wasn't checked systematically, but donors' levels deeper than 0.1 eV were 0.4 eV from measured ones on average, and anion vacancies' 0.6 eV; formation energies were 0.5 eV off for Schottky and Frenkel pairs, nearly all in halides, and a like calculation of neutral oxygen vacancies was 0.8 eV off."}}, "run_times": {"this_property": ["Our DFT code, r²SCAN single point, 2 runs (10 atoms): 6 s (36 k-points) and 17 s (150 k-points) on 4 vCPUs (AMD EPYC).", "Our DFT code, r²SCAN single point with band energies (10 atoms, 36 k-points, bands at 97 k-points): 9 s on 16 vCPUs (AMD EPYC).", "Our DFT code, r²SCAN single point with band energies, 4 runs (10 atoms): from 9 s (36 k-points, bands at 10 k-points) to 22 s (36 k-points, bands at 67 k-points) on 4 vCPUs, summing to 55 s.", "Our DFT code, HSE06 single point with band energies (10 atoms, 75 k-points, bands at 9 k-points): 6.4 min on 16 vCPUs (AMD EPYC).", "Our DFT code, r²SCAN DFPT Γ-point phonons, permittivity and Born charges with their ground state (10 atoms, 60 k-points, 280-point k-mesh for the density and further k-points of its own for the field's response): 98 s on 16 vCPUs (AMD EPYC).", "Our DFT code, r²SCAN DFPT Γ-point phonons with their ground state (10 atoms, 210 k-points): 56 s on 16 vCPUs (AMD EPYC).", "pydefect, finite-size charge corrections, 10 runs: 2 to 4 s each on 4 vCPUs (AMD EPYC), summing to 26 s.", "Its runs, timed or not, include those on the perfect crystal, and any on an element, but not those behind its hull of competing phases."]}}